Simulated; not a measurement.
{"material": "amorphous Ba₀.₆La₀.₄O₁.₂ on InGaAs₂", "family": "amorphous insulators on silicon, germanium and other cubic channels", "design": {"channel": "InGaAs2", "host": "Ba", "guest": "La", "share": 0.4, "nitrogen": 0}, "what": "one cell of amorphous Ba₀.₆La₀.₄O₁.₂", "formula": "Ba24La16O48", "method": "Quenched from the melt with the learned potential PET-MAD, which also gave the vibrations, and relaxed with its cell in r²SCAN (our DFT code). The gap with vibrations is from one snapshot, so its difference from the gap at rest is noisy. A gap is at Γ. It passes over one filled level for every 20 anions, and up to as many empty ones that are spread over fewer than ten atoms. The optical permittivity is from r²SCAN in VASP.", "check_against_measurements": {"summary": "This method failed its check, against internal photoemission from one group on 12 channels and photoemission from seven groups on silicon. Between channels, a change in the insulator's conduction edge over the channel's valence edge was 0.68 eV off (root mean square), where 0.5 was allowed and predicting no change gives 0.70. A change of insulator was 0.69 eV off for electrons, against 0.64, and 0.87 for holes, against 0.92. Without silica, both were about twice as far off as predicting no change. Against internal photoemission, the conduction edges of insulators other than silica lay 0.5 eV too low on silicon, on average, and 0.5 eV too high on germanium. Barriers for holes were 0.7 eV too high on average, and Al₂O₃'s and HfO₂'s on silicon 0.9 to 2.3 eV too high. Nine of the alloy channels weren't compared, SiGe among them. The channel's gap, which the barrier for electrons subtracts, is unchecked, as are the density, the permittivity and the bonds.", "properties": {}}, "caveats": ["By our own rule, a cell is partly crystallised if its cations' strongest Bragg peak is over half a perfect crystal's. Glassy ones have 0.15 to 0.4 of it, and some lie between.", "The hybrid's gaps of these glasses can miss those of real films by about 2 eV either way. Silica's is 9.9 eV against a measured 8.9 (Afanas'ev and Stesmans, 2000)."], "quench_ps": 13.8, "partly_crystallised": false, "density_g_cm3": 5.419, "optical_permittivity_zz": 3.779, "gap_ev": {"r2scan": 2.806, "hse06": 3.687, "dielectric_dependent_pbe0": 4.531, "dielectric_dependent_pbe0_with_vibrations": 4.417}, "cations": {"Ba": {"anions_around": 5.125, "median_bond_angstrom": 2.662}, "La": {"anions_around": 5.438, "median_bond_angstrom": 2.421}}, "largest_force_left_ev_angstrom": 0.024, "structure_from_learned_potential": {"lattice_angstrom": [[12.453, 0.0, 0.0], [0.0, 12.453, 0.0], [0.0, 0.0, 12.453]], "sites_fractional": [["La", 0.6533, 0.6733, 0.9932], ["O", 0.0442, 0.8719, 0.0093], ["Ba", 0.4272, 0.7455, 0.8234], ["Ba", 0.3883, 0.4166, 0.3639], ["O", 0.0422, 0.3905, 0.4782], ["La", 0.4614, 0.6508, 0.5447], ["Ba", 0.4392, 0.9292, 0.0646], ["O", 0.7603, 0.8406, 0.6755], ["O", 0.9465, 0.3038, 0.9456], ["O", 0.6736, 0.588, 0.5672], ["O", 0.604, 0.6398, 0.8144], ["La", 0.9803, 0.9966, 0.3538], ["O", 0.5517, 0.2753, 0.4286], ["O", 0.8871, 0.9956, 0.8438], ["O", 0.3247, 0.6108, 0.7042], ["Ba", 0.234, 0.2501, 0.1106], ["O", 0.1595, 0.7273, 0.525], ["O", 0.1318, 0.1446, 0.9681], ["Ba", 0.3811, 0.041, 0.3224], ["La", 0.7665, 0.6574, 0.7158], ["La", 0.6663, 0.1404, 0.385], ["Ba", 0.7538, 0.6922, 0.3999], ["La", 0.6537, 0.4249, 0.4708], ["La", 0.2226, 0.7759, 0.3489], ["O", 0.9422, 0.798, 0.3729], ["O", 0.2948, 0.2832, 0.4969], ["O", 0.8205, 0.0342, 0.4559], ["O", 0.0869, 0.4581, 0.746], ["Ba", 0.5996, 0.4548, 0.7425], ["Ba", 0.9458, 0.0902, 0.0234], ["O", 0.3149, 0.8835, 0.9238], ["Ba", 0.5552, 0.2339, 0.1273], ["O", 0.8101, 0.4582, 0.7697], ["O", 0.7053, 0.1045, 0.9875], ["Ba", 0.7101, 0.9608, 0.1408], ["Ba", 0.3102, 0.4104, 0.6966], ["Ba", 0.9527, 0.8363, 0.5718], ["O", 0.5762, 0.7738, 0.4402], ["Ba", 0.0348, 0.5899, 0.4064], ["O", 0.579, 0.0675, 0.242], ["O", 0.2345, 0.1521, 0.7105], ["O", 0.5921, 0.5158, 0.322], ["O", 0.9437, 0.6305, 0.6201], ["La", 0.1368, 0.6473, 0.7016], ["Ba", 0.9376, 0.769, 0.1672], ["La", 0.9602, 0.8161, 0.8644], ["O", 0.4624, 0.6647, 0.0365], ["O", 0.091, 0.8414, 0.7215], ["O", 0.9037, 0.9795, 0.1945], ["O", 0.1763, 0.9585, 0.418], ["O", 0.388, 0.1266, 0.0806], ["Ba", 0.167, 0.9867, 0.8561], ["La", 0.7034, 0.9756, 0.845], ["Ba", 0.9584, 0.5151, 0.9191], ["Ba", 0.2511, 0.9079, 0.5989], ["La", 0.597, 0.9106, 0.5701], ["O", 0.3538, 0.8564, 0.24], ["O", 0.1185, 0.6906, 0.2248], ["O", 0.4829, 0.4575, 0.5673], ["La", 0.9367, 0.4216, 0.636], ["O", 0.0333, 0.1755, 0.3726], ["O", 0.8313, 0.6865, 0.9069], ["O", 0.5161, 0.0458, 0.4743], ["Ba", 0.8372, 0.1222, 0.6381], ["O", 0.0876, 0.668, 0.8859], ["O", 0.7414, 0.2894, 0.2671], ["O", 0.3972, 0.3653, 0.1636], ["Ba", 0.427, 0.4618, 0.9944], ["Ba", 0.2069, 0.7379, 0.0375], ["Ba", 0.7535, 0.299, 0.9126], ["La", 0.7205, 0.4777, 0.2005], ["O", 0.3596, 0.6372, 0.3918], ["O", 0.8505, 0.4979, 0.3441], ["O", 0.6549, 0.447, 0.0269], ["O", 0.73, 0.6724, 0.175], ["O", 0.4447, 0.8289, 0.6332], ["O", 0.0013, 0.244, 0.6698], ["Ba", 0.4961, 0.698, 0.2513], ["Ba", 0.4629, 0.2014, 0.5962], ["O", 0.7991, 0.3017, 0.5206], ["Ba", 0.377, 0.1678, 0.8736], ["La", 0.9055, 0.313, 0.3665], ["La", 0.1353, 0.2197, 0.5313], ["La", 0.1011, 0.2737, 0.8369], ["O", 0.2609, 0.3384, 0.9216], ["O", 0.6259, 0.861, 0.9756], ["O", 0.4757, 0.319, 0.8045], ["O", 0.6353, 0.0656, 0.6992]]}, "structure_after_r2scan": {"lattice_angstrom": [[12.168, 0.117, -0.102], [0.117, 12.52, 0.148], [-0.102, 0.148, 12.649]], "sites_fractional": [["La", 0.6523, 0.6762, 0.9919], ["O", 0.0387, 0.874, 0.0071], ["Ba", 0.4213, 0.7445, 0.8207], ["Ba", 0.3804, 0.415, 0.3635], ["O", 0.0433, 0.3882, 0.4852], ["La", 0.4592, 0.6457, 0.5418], ["Ba", 0.4332, 0.9325, 0.0593], ["O", 0.764, 0.8356, 0.6713], ["O", 0.9566, 0.3079, 0.9631], ["O", 0.6751, 0.579, 0.572], ["O", 0.6025, 0.6387, 0.8157], ["La", 0.9848, 0.9987, 0.3523], ["O", 0.5442, 0.2713, 0.4282], ["O", 0.8855, 0.0026, 0.8402], ["O", 0.3268, 0.6078, 0.7], ["Ba", 0.2241, 0.2537, 0.111], ["O", 0.1642, 0.7277, 0.5239], ["O", 0.1434, 0.1381, 0.9598], ["Ba", 0.3766, 0.0378, 0.3168], ["La", 0.7663, 0.6562, 0.718], ["La", 0.6638, 0.1364, 0.3887], ["Ba", 0.7556, 0.6806, 0.4018], ["La", 0.6453, 0.4176, 0.4735], ["La", 0.2164, 0.7743, 0.3417], ["O", 0.9515, 0.794, 0.366], ["O", 0.2933, 0.2853, 0.498], ["O", 0.8296, 0.0337, 0.4606], ["O", 0.0859, 0.4609, 0.7484], ["Ba", 0.5995, 0.4545, 0.7449], ["Ba", 0.9566, 0.0795, 0.0205], ["O", 0.3184, 0.8994, 0.9073], ["Ba", 0.5508, 0.2368, 0.1356], ["O", 0.815, 0.4568, 0.7805], ["O", 0.6975, 0.1068, 0.988], ["Ba", 0.7096, 0.9606, 0.1406], ["Ba", 0.3106, 0.4053, 0.6944], ["Ba", 0.9497, 0.8315, 0.562], ["O", 0.5777, 0.7711, 0.4387], ["Ba", 0.0453, 0.583, 0.4053], ["O", 0.5833, 0.0654, 0.2462], ["O", 0.2469, 0.1647, 0.7124], ["O", 0.5926, 0.5206, 0.3279], ["O", 0.9425, 0.6265, 0.615], ["La", 0.1361, 0.6454, 0.7], ["Ba", 0.9355, 0.7681, 0.1669], ["La", 0.962, 0.8195, 0.8599], ["O", 0.455, 0.6716, 0.032], ["O", 0.0881, 0.8431, 0.7136], ["O", 0.9059, 0.983, 0.1944], ["O", 0.1804, 0.9551, 0.4103], ["O", 0.3834, 0.1276, 0.0967], ["Ba", 0.1657, 0.9991, 0.8279], ["La", 0.6973, 0.9848, 0.8493], ["Ba", 0.9659, 0.5196, 0.9226], ["Ba", 0.2545, 0.895, 0.5897], ["La", 0.5994, 0.9034, 0.5682], ["O", 0.3449, 0.8551, 0.2311], ["O", 0.1208, 0.6852, 0.2141], ["O", 0.479, 0.4521, 0.5684], ["La", 0.9325, 0.4219, 0.6386], ["O", 0.0377, 0.1761, 0.3736], ["O", 0.833, 0.6891, 0.9053], ["O", 0.5131, 0.0415, 0.4743], ["Ba", 0.8387, 0.121, 0.6418], ["O", 0.0957, 0.6728, 0.8822], ["O", 0.7355, 0.2941, 0.2779], ["O", 0.3889, 0.3687, 0.1645], ["Ba", 0.4213, 0.4661, 0.9945], ["Ba", 0.212, 0.7465, 0.0357], ["Ba", 0.7584, 0.3049, 0.9284], ["La", 0.7195, 0.4793, 0.2041], ["O", 0.3545, 0.636, 0.388], ["O", 0.8657, 0.4969, 0.3311], ["O", 0.6549, 0.4522, 0.032], ["O", 0.7226, 0.6741, 0.1752], ["O", 0.4496, 0.8193, 0.6304], ["O", 0.002, 0.2439, 0.6784], ["Ba", 0.4942, 0.698, 0.2486], ["Ba", 0.4605, 0.1913, 0.5995], ["O", 0.7994, 0.3033, 0.527], ["Ba", 0.3788, 0.1707, 0.8842], ["La", 0.9058, 0.3125, 0.3718], ["La", 0.1362, 0.2207, 0.5361], ["La", 0.1004, 0.2799, 0.8433], ["O", 0.2588, 0.3428, 0.9285], ["O", 0.6251, 0.8639, 0.9753], ["O", 0.4759, 0.3234, 0.814], ["O", 0.6301, 0.0638, 0.6965]]}, "run_times": ["r²SCAN and HSE06 on the channel's crystal in our DFT code (8 atoms): 279 s on 16 vCPUs (AMD EPYC).", "melt, quench and vibrations of the glass with PET-MAD, 6 runs (88 atoms): 822 to 1,468 s each on 4 vCPUs (AMD EPYC, Intel Xeon).", "r²SCAN relaxation of the glass in our DFT code, 6 runs (88 atoms): 167 to 626 s each on 16 vCPUs (AMD EPYC, Intel Xeon).", "levels of the glass in our DFT code, once with HSE06 and twice with dielectric-dependent PBE0, 6 runs (88 atoms): 311 to 459 s each on 16 vCPUs (AMD EPYC, Intel Xeon).", "melt and quench of the insulator on the channel with PET-MAD, 10 runs (221 atoms): 669 to 2,112 s each on 16 vCPUs (AMD EPYC, Intel Xeon).", "r²SCAN relaxation of the stack in our DFT code, 10 runs (221 atoms): 348 to 689 s each on 16 vCPUs (AMD EPYC, Intel Xeon)."]}